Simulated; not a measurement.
{"formula": "Cu2InAlSe3S", "space_group": "P1", "property": "Raman spectrum", "method": {"name": "harmonic modes at Γ, from force constants, Born charges and Raman tensors by perturbation theory in r²SCAN, with Placzek's formula for a powder's areas at 532 nm and 300 K, off resonance", "program": "The DFT code, with our own scripts for the modes, their symmetries and their areas", "known_error": "In our tests on 40 insulators, half of 110 measured Raman lines were met within 1.4%, and nine in ten within 7%; the line of largest area was the one that is measured strongest in 8 of 10 crystals (whose spectra we took from memory), and no efficiency was set against a measured one."}, "notes": ["Strongest means of largest area. Widths aren't calculated, and a narrow line may stand taller.", "Only a few kinds of bond are examined in naming a mode's motion, so it may also stretch others.", "Copper's filled 3d levels lie too high in r²SCAN, which often makes the gap far too narrow, so the electrons' response may be several times too large.", "Stability away from Γ wasn't calculated.", "The remaining notes are on the crystal's structure and ground state.", "r²SCAN puts Cu's and Ag's filled d levels too high, so such a compound's gap is typically 0.6 to 1.1 eV too narrow, and can close."], "caution": "Some of these results are doubtful; see the notes after them.", "values": {"lines_allowed_by_symmetry": 21, "strongest_line_cm-1": 195, "strongest_line_percent_of_area": 34, "strongest_line_efficiency_1e-9_per_cm_per_sr": 6700, "total_efficiency_1e-9_per_cm_per_sr": 20000, "lines": [{"frequency_cm-1": 62, "symmetry": "A", "area_percent_of_strongest": 3, "kinetic_energy_and_motion": "Cu 55%, Se 28%"}, {"frequency_cm-1": 65, "symmetry": "A", "area_percent_of_strongest": 4, "kinetic_energy_and_motion": "Cu 55%, Se 25%"}, {"frequency_cm-1": 78, "symmetry": "A", "area_percent_of_strongest": 1, "kinetic_energy_and_motion": "Cu 38%, In 37%, Se 20%"}, {"frequency_cm-1": 90, "symmetry": "A", "area_percent_of_strongest": 1, "kinetic_energy_and_motion": "Cu 34%, Se 33%, In 24%"}, {"frequency_cm-1": 93, "symmetry": "A", "area_percent_of_strongest": 2, "kinetic_energy_and_motion": "Cu 52%, Se 24%, In 15%"}, {"frequency_cm-1": 98, "symmetry": "A", "area_percent_of_strongest": 4, "kinetic_energy_and_motion": "Cu 48%, Se 17%, In 16%"}, {"frequency_cm-1": 141, "symmetry": "A", "area_percent_of_strongest": 10, "kinetic_energy_and_motion": "Cu 62%, Se 28%"}, {"frequency_cm-1": 148, "symmetry": "A", "area_percent_of_strongest": 15, "kinetic_energy_and_motion": "Cu 53%, Se 35%"}, {"frequency_cm-1": 169, "symmetry": "A", "area_percent_of_strongest": 21, "kinetic_energy_and_motion": "Se 45%, Cu 41%"}, {"frequency_cm-1": 177, "symmetry": "A", "area_percent_of_strongest": 18, "kinetic_energy_and_motion": "Se 70%, Cu 29%"}, {"frequency_cm-1": 178, "symmetry": "A", "area_percent_of_strongest": 15, "kinetic_energy_and_motion": "Se 80%, Cu 18%"}, {"frequency_cm-1": 179, "symmetry": "A", "area_percent_of_strongest": 31, "kinetic_energy_and_motion": "Se 75%, Cu 21%"}, {"frequency_cm-1": 195, "symmetry": "A", "area_percent_of_strongest": 100, "kinetic_energy_and_motion": "Se 78%"}, {"frequency_cm-1": 214, "symmetry": "A", "area_percent_of_strongest": 3, "kinetic_energy_and_motion": "Se 64%, In 35%"}, {"frequency_cm-1": 217, "symmetry": "A", "area_percent_of_strongest": 7, "kinetic_energy_and_motion": "Se 67%, In 29%"}, {"frequency_cm-1": 239, "symmetry": "A", "area_percent_of_strongest": 11, "kinetic_energy_and_motion": "S 39%, Se 37%, Al 19%"}, {"frequency_cm-1": 276, "symmetry": "A", "area_percent_of_strongest": 13, "kinetic_energy_and_motion": "S 83%; stretches Cu–S"}, {"frequency_cm-1": 300, "symmetry": "A", "area_percent_of_strongest": 34, "kinetic_energy_and_motion": "S 84%"}, {"frequency_cm-1": 338, "symmetry": "A", "area_percent_of_strongest": "<1", "kinetic_energy_and_motion": "Al 82%, Se 17%"}, {"frequency_cm-1": 350, "symmetry": "A", "area_percent_of_strongest": "<1", "kinetic_energy_and_motion": "Al 82%, Se 16%"}, {"frequency_cm-1": 403, "symmetry": "A", "area_percent_of_strongest": 1, "kinetic_energy_and_motion": "Al 57%, S 42%; stretches Al–S"}], "optical_modes_by_where_symmetry_allows_them": {"Raman and infrared": "21A"}, "mean_electronic_permittivity": 8.07}, "structure": {"cell": {"a": 5.62, "b": 5.626, "c": 6.855, "alpha": 113.94, "beta": 113.94, "gamma": 90.16}, "sites": [["Cu", "1a", 0, 0, 0], ["Cu", "1a", 0.2374, 0.7029, 0.472], ["In", "1a", 0.7251, 0.2295, 0.4848], ["Al", "1a", 0.4758, 0.473, 0.9921], ["Se", "1a", 0.1289, 0.624, 0.7517], ["Se", "1a", 0.5946, 0.0918, 0.7514], ["Se", "1a", 0.8626, 0.8275, 0.2236], ["S", "1a", 0.3441, 0.3604, 0.2231]], "relaxed_in": "r²SCAN", "starting_structure": "a calculated one from the Open Quantum Materials Database"}, "ground_state": {"method": "r²SCAN", "program": "dft", "energy_above_hull_meV_per_atom": 24, "magnetic_order": "none"}, "notes_on_the_results": {"notes": ["In the vibration at 195 cm⁻¹, with the largest move of an atom taken as 0.1 Å, the first-order changes of length include +0.04 to +0.06 Å for Cu–S (2.27 to 2.29 Å long, and changing most at 2.27), +0.01 to +0.02 Å for Al–Se (2.40 to 2.41 Å long), 0.00 to +0.06 Å for Cu–Se (2.43 to 2.46 Å long, and changing most at 2.46), +0.02 Å for In–S (2.51 Å long) and −0.12 to −0.09 Å for In–Se (2.59 to 2.60 Å long).", "With a least direct gap of only 0.80 eV in r²SCAN, the Raman strengths are rough, and in our test a gap of 1.2 eV gave ZnO the wrong strongest line. They grow fast as a gap narrows, so any error in the gap shows in them, and a laser of 2.33 eV that is near the real gap, or above it, gives other strengths, by resonance.", "Polar modes are given at their transverse frequencies, with only the Raman area that is scattered within about 15 cm⁻¹ of those. Their longitudinal and oblique waves scatter at other frequencies, up to 423 cm⁻¹, and are left out of the lines, the total and the shares."]}, "run_times": {"this_property": ["r²SCAN DFPT Γ-point phonons, permittivity and Born charges with their ground state (8 atoms, 150 k-points, further k-points of its own for the field's response): 2.6 min on 16 vCPUs (AMD EPYC).", "r²SCAN DFPT Raman tensors and χ⁽²⁾ with their ground state (8 atoms, 4×4×4 k-mesh, 384-point k-mesh for the density and further k-points of its own for the field's response): 58 min on 16 vCPUs (AMD EPYC).", "Together these used 16 vCPU-hours."]}}